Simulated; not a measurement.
{"formula": "Sc4Rh2CuIn", "space_group": "R-3m", "property": "relaxed structure and formation energy", "method": {"name": "r²SCAN", "program": "dft", "known_error": "On alloys and other crystals with few anions or none in our tests, it missed measured formation enthalpies by 0.05 eV per atom and volumes by 1.5% on average. Its competing phases and elements may have used any of our builds. Put on one zero, their energies agreed within 0.13 meV per atom in nine of ten, but about one magnetic run in fifty ended in another state."}, "notes": ["A learned potential took the relaxation's first steps, and DFT finished it. No distortion of lower symmetry was looked for, except any that an order of spins or orbitals brings, so the crystal may be unstable against one.", "The hull is built from a list of measured and predicted phases of these elements, in the same method. Most of those were relaxed by a learned potential and then loosely by DFT, which in a few left the potential's cell as it was.", "In our tests the cohesive energies of 22 transition metals missed by 0.4 eV per atom on average, and a compound carries its elements' errors in proportion.", "The states at the Fermi level are averaged over about 0.1 eV.", "A label such as Sc1 counts that element's sites, in the structure's order.", "The formation energy is relative to hcp Sc (ferromagnetic in r²SCAN, unlike the real metal; the moments lower that metal by about 40 meV per Sc atom), fcc Rh, fcc Cu and tetragonal In.", "Our list of phases has no other structure of this formula, so none was compared."], "values": {"formation_energy_eV_per_atom": -0.673, "energy_above_hull_meV_per_atom": 85, "cohesive_energy_eV_per_atom": 4.83, "band_gap_eV": 0.0, "states_at_fermi_level_per_eV_per_atom": 0.55, "unenhanced_sommerfeld_coefficient_mJ_per_K2_per_mol_of_atoms": 1.3, "density_g_per_cm3": 6.48, "volume_Å3_per_atom": 18.07, "magnetic_order": "none", "dimensions_of_bonding": 3, "is_polar": false, "nearest_neighbours_Å": {"Sc–Cu": 2.71, "Sc–Rh": 2.77, "Sc–In": 2.92}, "neighbours": {"Sc1": "1 Cu at 2.71 Å, 4 Rh (3 at 2.80 and 1 at 3.01 Å), 3 In at 2.92 Å and 6 Sc (3 at 3.29 and 3 at 3.50 Å)", "Sc2": "4 Rh (1 at 2.77 and 3 at 2.91 Å), 3 Cu at 2.82 Å, 1 In at 3.00 Å and 6 Sc (3 at 3.17 and 3 at 3.29 Å)", "Rh": "8 Sc at 2.77 to 3.01 Å and 3 In at 3.29 Å", "Cu": "8 Sc (2 at 2.71 and 6 at 2.82 Å) [cube]", "In": "8 Sc (6 at 2.92 and 2 at 3.00 Å) and 6 Rh at 3.29 Å"}, "shortest_distances_of_other_pairs_Å": {"Rh–Cu": 3.32}, "lowest_mixture_of_other_formulas": [{"formula": "ScRh", "space_group": "Pm-3m", "share_of_atoms": 0.5, "formation_energy_eV_per_atom": -1.075, "structure_is_from": "the Materials Project"}, {"formula": "Sc2Cu2In", "space_group": "P4/mbm", "share_of_atoms": 0.312, "formation_energy_eV_per_atom": -0.419, "structure_is_from": "the Materials Project"}, {"formula": "Sc2In", "space_group": "P6_3/mmc", "share_of_atoms": 0.188, "formation_energy_eV_per_atom": -0.477, "structure_is_from": "the Materials Project"}], "energy_above_that_mixture_meV_per_atom": 85}, "structure": {"cell": {"a": 4.669, "c": 22.964}, "sites": [["Sc", "6c", 0, 0, 0.118], ["Sc", "6c", 0, 0, 0.3695], ["Rh", "6c", 0, 0, 0.249], ["Cu", "3a", 0, 0, 0], ["In", "3b", 0, 0, 0.5]], "relaxed_in": "r²SCAN", "before_relaxation": {"source": "a calculated one from the Alexandria database", "space_group": "R-3m", "cell": {"a": 4.698, "c": 23.153}, "sites": [["Sc", "6c", 0, 0, 0.118], ["Sc", "6c", 0, 0, 0.3697], ["Rh", "6c", 0, 0, 0.2491], ["Cu", "3a", 0, 0, 0], ["In", "3b", 0, 0, 0.5]]}}, "notes_on_the_results": {"notes": ["No lower state came from starting with parallel or opposed spins."]}, "run_times": {"relaxation_and_ground_state": ["The learned potential PET-MAD, first guess at the structure, which DFT may not use (8 atoms): 16 s on 4 vCPUs (AMD EPYC).", "r²SCAN single point, 9 runs: from 6 s (8 atoms, 256 k-points, light settings) to 23 s (16 atoms, 128 k-points, spin-polarised, light settings) on 4 vCPUs (AMD EPYC), summing to 1.9 min.", "r²SCAN single point, 2 runs (16 atoms, 128 k-points, spin-polarised, light settings): 17 s each on 16 vCPUs (AMD EPYC).", "r²SCAN relaxation (8 atoms, 256 k-points, 4 steps): 14 s on 4 vCPUs (AMD EPYC).", "r²SCAN single point with band energies (8 atoms, 338 k-points, bands at 154 k-points): 19 s on 4 vCPUs (AMD EPYC).", "Together these used 20 vCPU-minutes."]}}